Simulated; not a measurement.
{"material": "amorphous La₀.₉Zn₀.₁O₁.₄₅ on Ga₂AsP", "family": "amorphous insulators on silicon, germanium and other cubic channels", "design": {"channel": "Ga2AsP", "host": "La", "guest": "Zn", "share": 0.1, "nitrogen": 0}, "what": "one cell of amorphous La₀.₉Zn₀.₁O₁.₄₅", "formula": "La34Zn4O55", "method": "Quenched from the melt with the learned potential PET-MAD, which also gave the vibrations, and relaxed with its cell in r²SCAN (our DFT code). The gap with vibrations is from one snapshot, so its difference from the gap at rest is noisy. A gap is at Γ. It passes over one filled level for every 20 anions, and up to as many empty ones that are spread over fewer than ten atoms. The optical permittivity is from r²SCAN in VASP.", "check_against_measurements": {"summary": "This method failed its check, against internal photoemission from one group on 12 channels and photoemission from seven groups on silicon. Between channels, a change in the insulator's conduction edge over the channel's valence edge was 0.68 eV off (root mean square), where 0.5 was allowed and predicting no change gives 0.70. A change of insulator was 0.69 eV off for electrons, against 0.64, and 0.87 for holes, against 0.92. Without silica, both were about twice as far off as predicting no change. Against internal photoemission, the conduction edges of insulators other than silica lay 0.5 eV too low on silicon, on average, and 0.5 eV too high on germanium. Barriers for holes were 0.7 eV too high on average, and Al₂O₃'s and HfO₂'s on silicon 0.9 to 2.3 eV too high. Nine of the alloy channels weren't compared, SiGe among them. The channel's gap, which the barrier for electrons subtracts, is unchecked, as are the density, the permittivity and the bonds.", "properties": {}}, "caveats": ["By our own rule, a cell is partly crystallised if its cations' strongest Bragg peak is over half a perfect crystal's. Glassy ones have 0.15 to 0.4 of it, and some lie between.", "The hybrid's gaps of these glasses can miss those of real films by about 2 eV either way. Silica's is 9.9 eV against a measured 8.9 (Afanas'ev and Stesmans, 2000)."], "quench_ps": 13.8, "partly_crystallised": false, "density_g_cm3": 6.135, "optical_permittivity_zz": 4.206, "gap_ev": {"r2scan": 3.791, "hse06": 4.788, "dielectric_dependent_pbe0": 5.414, "dielectric_dependent_pbe0_with_vibrations": 5.116}, "cations": {"La": {"anions_around": 6.324, "median_bond_angstrom": 2.459}, "Zn": {"anions_around": 4.0, "median_bond_angstrom": 1.957}}, "largest_force_left_ev_angstrom": 0.045, "structure_from_learned_potential": {"lattice_angstrom": [[11.682, 0.0, 0.0], [0.0, 11.682, 0.0], [0.0, 0.0, 11.682]], "sites_fractional": [["O", 0.7956, 0.4405, 0.0118], ["O", 0.2086, 0.8899, 0.3165], ["Zn", 0.2125, 0.1926, 0.0685], ["La", 0.9908, 0.2161, 0.5792], ["O", 0.1754, 0.2938, 0.1918], ["La", 0.0494, 0.9474, 0.4111], ["La", 0.2023, 0.6936, 0.2537], ["La", 0.9631, 0.3577, 0.9068], ["O", 0.6215, 0.2483, 0.1197], ["O", 0.408, 0.0711, 0.3507], ["O", 0.394, 0.7162, 0.3237], ["O", 0.6583, 0.2551, 0.8526], ["O", 0.2185, 0.5842, 0.4648], ["La", 0.1353, 0.7004, 0.918], ["La", 0.8211, 0.6197, 0.8669], ["O", 0.2254, 0.5107, 0.8599], ["O", 0.7659, 0.0131, 0.6773], ["O", 0.3249, 0.2961, 0.4141], ["O", 0.6589, 0.3642, 0.6006], ["La", 0.6141, 0.882, 0.6616], ["La", 0.5286, 0.5879, 0.2465], ["O", 0.397, 0.9079, 0.5716], ["O", 0.0933, 0.1654, 0.4084], ["Zn", 0.2669, 0.3453, 0.8363], ["O", 0.3042, 0.3316, 0.6762], ["O", 0.7973, 0.572, 0.4972], ["O", 0.5778, 0.7391, 0.5169], ["La", 0.5891, 0.411, 0.9964], ["O", 0.8243, 0.7293, 0.0386], ["O", 0.7264, 0.9747, 0.0146], ["La", 0.6382, 0.5782, 0.6215], ["O", 0.8404, 0.2266, 0.4632], ["O", 0.2813, 0.7117, 0.7405], ["O", 0.958, 0.198, 0.7808], ["O", 0.5582, 0.5092, 0.4247], ["La", 0.9286, 0.9095, 0.0742], ["La", 0.4369, 0.2437, 0.2515], ["O", 0.1572, 0.2722, 0.9318], ["O", 0.9324, 0.9916, 0.2605], ["O", 0.5263, 0.026, 0.8375], ["La", 0.9056, 0.5515, 0.1511], ["La", 0.3732, 0.7109, 0.5266], ["O", 0.2782, 0.6476, 0.0635], ["O", 0.2188, 0.9022, 0.9188], ["La", 0.7533, 0.7515, 0.3942], ["La", 0.9261, 0.8744, 0.6846], ["La", 0.2214, 0.5116, 0.6585], ["O", 0.9962, 0.6912, 0.7566], ["O", 0.4288, 0.5497, 0.6447], ["La", 0.6732, 0.1319, 0.5018], ["La", 0.4322, 0.6035, 0.8543], ["La", 0.2475, 0.4537, 0.0694], ["O", 0.0602, 0.4119, 0.5549], ["La", 0.7448, 0.4016, 0.3884], ["La", 0.467, 0.3704, 0.5284], ["La", 0.3588, 0.8999, 0.7818], ["O", 0.7595, 0.7415, 0.6985], ["O", 0.0867, 0.7922, 0.109], ["La", 0.1578, 0.3899, 0.3721], ["O", 0.361, 0.128, 0.0761], ["La", 0.9585, 0.5881, 0.5885], ["La", 0.4628, 0.2031, 0.7757], ["Zn", 0.7818, 0.2911, 0.1104], ["La", 0.3106, 0.0977, 0.5186], ["La", 0.2594, 0.9397, 0.1149], ["La", 0.1144, 0.0758, 0.8487], ["La", 0.9931, 0.1808, 0.2222], ["O", 0.9522, 0.955, 0.8718], ["O", 0.0034, 0.5492, 0.9717], ["O", 0.4185, 0.4298, 0.1696], ["O", 0.8806, 0.3536, 0.2336], ["La", 0.7937, 0.0987, 0.8612], ["O", 0.5906, 0.2678, 0.3792], ["O", 0.6616, 0.9415, 0.4461], ["La", 0.5513, 0.076, 0.0316], ["O", 0.0563, 0.0133, 0.6117], ["O", 0.6294, 0.7782, 0.2414], ["O", 0.8688, 0.4594, 0.7474], ["O", 0.6342, 0.5194, 0.8179], ["La", 0.6254, 0.7925, 0.0408], ["O", 0.5499, 0.6096, 0.0345], ["O", 0.5231, 0.7742, 0.8203], ["O", 0.7444, 0.572, 0.2667], ["O", 0.9443, 0.7846, 0.4906], ["Zn", 0.7211, 0.3734, 0.7524], ["O", 0.8929, 0.2005, 0.0273], ["O", 0.1046, 0.0622, 0.0752], ["La", 0.4942, 0.8973, 0.334], ["O", 0.4879, 0.165, 0.5878], ["O", 0.2905, 0.0873, 0.743], ["O", 0.4149, 0.3691, 0.9095], ["O", 0.4739, 0.9176, 0.1201], ["O", 0.1063, 0.5236, 0.2259]]}, "structure_after_r2scan": {"lattice_angstrom": [[11.454, -0.227, -0.043], [-0.227, 12.067, 0.028], [-0.043, 0.028, 11.489]], "sites_fractional": [["O", 0.8098, 0.4462, 0.9857], ["O", 0.27, 0.9245, 0.353], ["Zn", 0.1958, 0.1862, 0.0853], ["La", 0.9519, 0.1848, 0.5693], ["O", 0.2062, 0.3034, 0.1918], ["La", 0.075, 0.9512, 0.3868], ["La", 0.1855, 0.6829, 0.284], ["La", 0.9722, 0.3639, 0.8824], ["O", 0.6394, 0.2521, 0.1098], ["O", 0.52, 0.0594, 0.2935], ["O", 0.3725, 0.7011, 0.3483], ["O", 0.6886, 0.2695, 0.8264], ["O", 0.1635, 0.6088, 0.507], ["La", 0.1476, 0.6896, 0.9015], ["La", 0.8184, 0.629, 0.8452], ["O", 0.2225, 0.4953, 0.8326], ["O", 0.7903, 0.0219, 0.6667], ["O", 0.2992, 0.3353, 0.4268], ["O", 0.6806, 0.3909, 0.5741], ["La", 0.6206, 0.8867, 0.6652], ["La", 0.5097, 0.5907, 0.2435], ["O", 0.398, 0.9182, 0.6228], ["O", 0.0499, 0.1526, 0.3739], ["Zn", 0.2804, 0.3398, 0.8449], ["O", 0.3079, 0.2902, 0.6852], ["O", 0.8151, 0.6023, 0.4379], ["O", 0.537, 0.7493, 0.5379], ["La", 0.5978, 0.4251, 0.0155], ["O", 0.8374, 0.7217, 0.0338], ["O", 0.7448, 0.9767, 0.0501], ["La", 0.643, 0.5966, 0.5775], ["O", 0.8126, 0.2029, 0.4098], ["O", 0.3068, 0.7266, 0.7782], ["O", 0.9696, 0.1977, 0.7709], ["O", 0.5591, 0.5111, 0.4145], ["La", 0.9369, 0.8969, 0.0724], ["La", 0.4043, 0.2612, 0.2508], ["O", 0.1603, 0.2726, 0.9416], ["O", 0.8933, 0.9536, 0.2792], ["O", 0.5648, 0.043, 0.8672], ["La", 0.8994, 0.5473, 0.142], ["La", 0.3384, 0.7215, 0.5702], ["O", 0.2563, 0.6512, 0.0895], ["O", 0.196, 0.8892, 0.941], ["La", 0.7859, 0.8052, 0.3751], ["La", 0.94, 0.8864, 0.6813], ["La", 0.2109, 0.4472, 0.6275], ["O", 0.999, 0.7082, 0.7558], ["O", 0.4092, 0.5448, 0.6316], ["La", 0.6378, 0.1203, 0.4568], ["La", 0.4472, 0.5924, 0.8355], ["La", 0.2262, 0.4639, 0.0714], ["O", 0.0378, 0.3682, 0.5462], ["La", 0.7331, 0.3999, 0.3671], ["La", 0.4712, 0.3646, 0.5359], ["La", 0.385, 0.9049, 0.8483], ["O", 0.7712, 0.7503, 0.6664], ["O", 0.0824, 0.8253, 0.2027], ["La", 0.1037, 0.3552, 0.3496], ["O", 0.3524, 0.1212, 0.0951], ["La", 0.9666, 0.6096, 0.5685], ["La", 0.4933, 0.2053, 0.798], ["Zn", 0.7981, 0.3102, 0.0864], ["La", 0.3002, 0.081, 0.5902], ["La", 0.2587, 0.9377, 0.1308], ["La", 0.1106, 0.0834, 0.8671], ["La", 0.9103, 0.1467, 0.2278], ["O", 0.9449, 0.9622, 0.8739], ["O", 0.0322, 0.5362, 0.9861], ["O", 0.4221, 0.4281, 0.1551], ["O", 0.898, 0.3519, 0.2262], ["La", 0.7871, 0.0991, 0.8674], ["O", 0.5617, 0.2827, 0.3776], ["O", 0.6632, 0.9255, 0.4568], ["La", 0.5632, 0.0681, 0.0929], ["O", 0.0846, 0.0272, 0.6017], ["O", 0.6197, 0.7748, 0.2474], ["O", 0.8852, 0.4831, 0.734], ["O", 0.6408, 0.5347, 0.7864], ["La", 0.6258, 0.7912, 0.0341], ["O", 0.5427, 0.6138, 0.0232], ["O", 0.5548, 0.7811, 0.835], ["O", 0.6973, 0.503, 0.197], ["O", 0.9711, 0.8066, 0.4883], ["Zn", 0.7298, 0.3962, 0.7331], ["O", 0.8975, 0.2082, 0.0124], ["O", 0.0882, 0.0575, 0.0951], ["La", 0.4813, 0.874, 0.358], ["O", 0.4949, 0.1634, 0.5976], ["O", 0.3026, 0.0744, 0.7864], ["O", 0.4377, 0.376, 0.8947], ["O", 0.4507, 0.8962, 0.0648], ["O", 0.0944, 0.5172, 0.2358]]}, "run_times": ["r²SCAN and HSE06 on the channel's crystal in our DFT code (8 atoms): 49 s on 16 vCPUs (AMD EPYC).", "melt, quench and vibrations of the glass with PET-MAD, 6 runs (93 atoms): 1,707 to 2,538 s each on 4 vCPUs (AMD EPYC).", "r²SCAN relaxation of the glass in our DFT code, 6 runs (93 atoms): 210 to 1,555 s each on 16 vCPUs (AMD EPYC, Intel Xeon).", "levels of the glass in our DFT code, once with HSE06 and twice with dielectric-dependent PBE0, 6 runs (93 atoms): 296 to 939 s each on 16 vCPUs (AMD EPYC, Intel Xeon).", "melt and quench of the insulator on the channel with PET-MAD, 10 runs (215 atoms): 622 to 1,944 s each on 16 vCPUs (AMD EPYC, Intel Xeon).", "r²SCAN relaxation of the stack in our DFT code, 10 runs (215 atoms): 263 to 791 s each on 16 vCPUs (AMD EPYC, Intel Xeon)."]}